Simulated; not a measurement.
{"formula": "Ta3WMn2", "space_group": "P4/mmm", "property": "orbital make-up of the electronic states", "method": {"name": "r²SCAN, with Löwdin's projections of the states", "program": "our DFT code", "known_error": "In our tests on 61 crystals, our DFT code and VASP agreed within 0.05 eV on a centre and 1 point on a share nine times in ten, but another choice of orbitals often changes a share by 10 to 60% of itself, and typically moves a centre by 0.1 eV, or by 0.3 for an early metal's d and 0.7 for a metal's p."}, "notes": ["Our DFT code projects the states on free atoms' orbitals, made orthogonal by Löwdin's method, and our own script averages over energy, so counts and shares are approximate.", "A shell's centre is the mean energy of the middle 80% of its filled states, over all its element's atoms, and its marks are the means around their 10% and 90% points. Its count includes its share of the bonds, so a formally empty shell has one too.", "Energies are from the Fermi level, and states are counted down to −12 eV, or −17 for Ta 5d and W 5d. A shell may have gaps between its marks, so its centre is a mean and needn't be a level. Weight in a distant band can pull a mark far out, and the centre too.", "Densities of states are of both spins, and are converged to about 5%, except beside narrow peaks and in dips. Those at the Fermi level are averaged over about 0.1 eV, so beside a steep edge they take in its tail.", "The rest of the states lies in shells that aren't named, such as most elements' outer s, or in no orbital, as between the atoms. Most metals' empty p shells aren't projected on, so their neighbours' counts and shares take in part of that weight.", "These states are calculated without spin–orbit coupling, which would split Ta 5d and W 5d."], "structure": {"cell": {"a": 3.107, "c": 9.389}, "sites": [["Ta", "1a", 0, 0, 0], ["Ta", "2g", 0, 0, 0.3224], ["W", "1d", 0.5, 0.5, 0.5], ["Mn", "2h", 0.5, 0.5, 0.1601]], "relaxed_in": "r²SCAN", "starting_structure": "a calculated one from the Alexandria database"}, "values": {"filled_shells": {"Ta 5d": {"electrons_per_atom": 4.0, "centre_eV": -2.62, "lower_mark_eV": -4.6, "upper_mark_eV": -1.0}, "W 5d": {"electrons_per_atom": 5.0, "centre_eV": -2.39, "lower_mark_eV": -4.6, "upper_mark_eV": -0.6}, "Mn 3d": {"electrons_per_atom": 5.9, "centre_eV": -1.8, "lower_mark_eV": -3.6, "upper_mark_eV": -0.8}}, "states_at_the_fermi_level_per_eV_per_atom": 0.67, "mean_states_per_eV_per_atom_in_ranges_from_the_fermi_level": {"−1.5 to 0 eV": 1.16, "−0.3 to 0 eV": 0.48, "0 to 0.3 eV": 0.51, "0 to 1.5 eV": 0.79}, "shares_at_the_fermi_level_percent": {"Mn 3d": 34, "W 5d": 34, "Ta 5d": 21, "the rest": 12}, "states_at_the_fermi_level_per_eV_per_atom_of_its_element": {"Ta 5d": 0.28, "W 5d": 1.36, "Mn 3d": 0.69}}, "ground_state": {"method": "r²SCAN", "program": "our DFT code", "energy_above_hull_meV_per_atom": 57, "magnetic_order": "none"}, "notes_on_the_results": {"notes": ["Within 1.5 eV of the Fermi level the density of states, per eV and atom and averaged over about 0.1 eV, is highest (2.12) at −1.25 eV. It stays above half of that from −2.58 to −0.78 eV, which reaches beyond those 1.5 eV. Within 1.5 eV of the Fermi level it is lowest (0.23) at +0.40 eV."]}, "run_times": {"this_property": ["Our DFT code, r²SCAN single point with density of states (6 atoms, 484 k-points, 3,087-point k-mesh for the density of states): 25 s on 4 vCPUs (AMD EPYC)."]}}